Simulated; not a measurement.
{"formula": "AgNi(SO4)2", "space_group": "P-1", "property": "relaxed structure and formation energy", "method": {"name": "r²SCAN", "program": "dft", "known_error": "On oxides and halides in our tests, it missed measured formation enthalpies by 0.07 eV per atom and volumes by 1% on average. Its competing phases and elements may have used any of our builds. Put on one zero, their energies agreed within 0.13 meV per atom in nine of ten, but about one magnetic run in fifty ended in another state."}, "notes": ["A learned potential took the relaxation's first steps, and DFT finished it. No distortion of lower symmetry was looked for, except any that an order of spins or orbitals brings, so the crystal may be unstable against one.", "The hull is built from a list of measured and predicted phases of these elements, in the same method. Most of those were relaxed by a learned potential and then loosely by DFT, which in a few left the potential's cell as it was.", "In our tests the cohesive energies of 22 transition metals missed by 0.4 eV per atom on average, and a compound carries its elements' errors in proportion.", "A label such as O1 counts that element's sites, in the structure's order.", "Through its 6 O, Ag shares edges with 2 Ni, and corners with 6 S. Through its 6 O, Ni shares edges with 2 Ag, and corners with 6 S. Through its 4 O, S shares corners with 3 Ag and 3 Ni.", "Our list of phases has no other structure of this formula, so none was compared.", "r²SCAN can choose the wrong magnetic order, or give one to a crystal that really has none."], "caution": "Some of these results are doubtful; see the notes after them.", "structure": {"cell": {"a": 4.701, "b": 4.874, "c": 6.946, "alpha": 94.21, "beta": 90.01, "gamma": 114.24}, "sites": [["Ag", "1a", 0, 0, 0], ["Ni", "1b", 0, 0, 0.5], ["S", "2i", 0.3617, 0.6647, 0.7241], ["O", "2i", 0.2405, 0.7631, 0.5628], ["O", "2i", 0.2546, 0.7294, 0.9145], ["O", "2i", 0.2832, 0.3379, 0.6975], ["O", "2i", 0.2841, 0.1673, 0.2705]], "relaxed_in": "r²SCAN", "before_relaxation": {"source": "a calculated one, made by putting other elements into a structure from the Materials Project or the Crystallography Open Database and relaxing it with the learned potential PET-OMat", "space_group": "C2/m", "cell": {"a": 8.168, "b": 5.339, "c": 6.908, "beta": 93.53}, "sites": [["Ag", "2a", 0, 0, 0], ["Ni", "2c", 0, 0, 0.5], ["S", "4i", 0.3457, 0, 0.273], ["O", "4i", 0.2384, 0, 0.4347], ["O", "4i", 0.2564, 0, 0.0776], ["O", "8j", 0.0465, 0.2713, 0.7174]]}}, "values": {"formation_energy_eV_per_atom": -1.216, "energy_above_hull_meV_per_atom": 0, "cohesive_energy_eV_per_atom": 4.23, "band_gap_eV": 0.14, "gap_is_direct": false, "least_direct_gap_eV": 0.58, "density_g_per_cm3": 4.12, "volume_Å3_per_atom": 12.06, "magnetic_order": "ferrimagnetic", "kind_of_order_is_decided_in_this_method": false, "net_moment_μB_per_formula_unit": 1.0, "dimensions_of_bonding": 3, "is_polar": false, "nearest_neighbours_Å": {"S–O": 1.45, "Ni–O": 1.99, "Ag–O": 2.17}, "neighbours": {"Ag": "6 O (2 at 2.17, 2 at 2.20 and 2 at 2.76 Å) [2 more O at 3.23 Å]", "Ni": "6 O (2 at 1.99, 2 at 2.06 and 2 at 2.07 Å) [NiO₆ octahedron, angles 86 to 94°]", "S": "4 O at 1.45 to 1.52 Å", "O1": "1 S at 1.45 Å and 1 Ni at 1.99 Å (S–O–Ni 142°)", "O2": "1 S at 1.47 Å and 1 Ag at 2.17 Å (S–O–Ag 131°)", "O3": "1 S at 1.48 Å, 1 Ni at 2.06 Å (S–O–Ni 133°) and 1 Ag at 2.76 Å", "O4": "1 S at 1.52 Å, 1 Ni at 2.07 Å and 1 Ag at 2.20 Å"}, "shortest_distances_of_other_pairs_Å": {"Ag–Ni": 3.47}, "lowest_mixture_of_other_formulas": [{"formula": "NiSO4", "space_group": "Cmcm", "share_of_atoms": 0.5, "formation_energy_eV_per_atom": -1.41, "structure_is_from": "the Materials Project"}, {"formula": "AgSO4", "space_group": "C2/c", "share_of_atoms": 0.5, "formation_energy_eV_per_atom": -1.013, "structure_is_from": "the Materials Project"}], "energy_above_that_mixture_meV_per_atom": -4}, "notes_on_the_results": {"notes": ["The crystal's relaxation began in space group C2/m with 12 atoms in the primitive cell, and didn't keep that symmetry.", "The formation energy is relative to fcc Ag, ferromagnetic fcc Ni, orthorhombic S₈ and O₂ molecules.", "The relaxed crystal is itself among the listed phases, one from our own calculations.", "The magnetic order is undecided, since an order that lay near or below parallel spins in rougher runs has no final run on this structure.", "The band gap runs from the top of the valence bands at the zone-boundary point k = (0.5, −0.5, 0) in the minority spin to the bottom of the conduction bands at the zone-boundary point k = (0, 0, 0.5) in the other. The least direct gap within one spin lies at the zone-boundary point k = (0, 0, 0.5). Here k is in the reciprocal axes of the conventional cell.", "Without a U, the gap in r²SCAN of a compound with moments on an open d shell can be several times too narrow."]}, "run_times": {"relaxation_and_ground_state": ["The learned potential PET-OMat, first guess at the structure, which DFT may not use (12 atoms): 9 s on 4 vCPUs (AMD EPYC).", "r²SCAN single point, 2 runs (12 atoms): 19 s (60 k-points, spin-polarised) and 20 s (192 k-points, light settings) on 4 vCPUs (Intel Xeon).", "r²SCAN single point, 19 runs (spin-polarised): from 6 s (24 atoms, 96 k-points, light settings) to 64 s (24 atoms, 294 k-points) on 16 vCPUs, summing to 7.1 min.", "r²SCAN relaxation, 5 runs: from 17 s (12 atoms, 288 k-points, spin-polarised, 7 steps) to 50 s (24 atoms, 144 k-points, spin-polarised, 11 steps) on 16 vCPUs, summing to 2.7 min.", "r²SCAN single point with band energies, 3 runs (12 atoms, 280 k-points, spin-polarised): from 16 s (bands at 15 k-points) to 26 s (bands at 44 k-points) on 16 vCPUs, summing to 68 s.", "Together these used 3.0 vCPU-hours."]}}